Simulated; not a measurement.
{"formula": "SiC", "space_group": "P6_3mc", "property": "point defect", "of": {"defect": "In on C's site", "site": ["C", "2b", "1/3", "2/3", 0.4381]}, "method": {"name": "HSE06 supercell at one k-point, with the atoms relaxed from where r²SCAN left them after a search in PBEsol, and corrected for its size, with r²SCAN's changes of energy in a larger supercell of 184 atoms", "program": "VASP 6.6.1, with our DFT code for the band gap and the permittivities, and pydefect 0.10.1 for the correction", "known_error": "This sort of defect wasn't checked systematically, but donors' levels deeper than 0.1 eV were 0.3 eV from measured ones on average, and anion vacancies' 0.5 eV; those tests had no larger supercell and no relaxation in the hybrid. This method failed a later check on impurities of many sorts, though it would have passed without the cases in Ge. It missed 11 of 52 measured levels, and we allowed at most a fifth. With each missed one put at a band edge, it was off by 17% of the gap on average, and a guess of mid-gap by 24%. That leaves out 54 more, which it hadn't settled or hadn't been run for. Of the 33 in hosts other than Ge it missed 2, and was off by 9%, against that guess's 24%."}, "notes": ["No charge more positive than +3 was calculated, though it may reach one, so a level may be missing. Each charge's spin was chosen at a k-point that splits degenerate levels, and in PBEsol unless another came close there, so a higher one may be the true one. Only the nearest neighbours are listed, so longer bonds may be left out. An element's sites are numbered in the order in which the structure lists them.", "The remaining notes are on the crystal's structure and ground state.", "A crystal with this formula and space group has been made, but this one began from another, predicted structure, and needn't have the same arrangement of atoms.", "The gap in r²SCAN is typically 20 to 30% too narrow, by our tests."], "caution": "Some of these results are doubtful; see the notes after them.", "values": {"host_band_gap_eV": 3.14, "stable_charges": [3, 2, 1, 0, -1], "further_charges_may_be_stable": true, "transition_levels": [{"charges": "+3/+2", "above_valence_band_eV": 0.44, "below_conduction_band_eV": 2.7}, {"charges": "+2/+1", "above_valence_band_eV": 1.02, "below_conduction_band_eV": 2.12}, {"charges": "+1/0", "above_valence_band_eV": 1.65, "below_conduction_band_eV": 1.49}, {"charges": "0/-1", "above_valence_band_eV": 2.07, "below_conduction_band_eV": 1.07}], "capture_of_a_carrier": {"charge_before": -1, "captures": "hole", "zero_phonon_line_eV": 2.07, "relaxation_energy_eV": 0.34, "mean_phonon_energy_meV": 82, "huang_rhys_factor": 4.1, "classical_barrier_to_nonradiative_capture_eV": 2.25, "emission_peak_if_radiative_eV": 1.74, "emission_width_at_300_K_eV": 0.41}}, "structure": {"cell": {"a": 3.078, "c": 10.076}, "sites": [["Si", "2a", 0, 0, 0], ["Si", "2b", "1/3", "2/3", 0.2501], ["C", "2a", 0, 0, 0.1874], ["C", "2b", "1/3", "2/3", 0.4381]], "relaxed_in": "r²SCAN", "starting_structure": "a calculated one from the Alexandria database"}, "ground_state": {"method": "r²SCAN", "program": "our DFT code", "energy_above_hull_meV_per_atom": 0, "magnetic_order": "none"}, "notes_on_the_results": {"notes": ["Charges from +3 to −1 were calculated, in a supercell of 96 atoms whose images lie 10.1 Å apart. There, at one mean-value k-point, away from Γ, VASP relaxed 45 defect structures with PBEsol, and then, with r²SCAN, the best at each charge that the defect held. A relaxation stops, often at its first step in the second functional, once it is predicted to gain under 4 meV more in the first or 8 meV in the second, and that gain is counted. One that runs out of steps may have up to 50 meV left. The size correction (after Kumagai and Oba) uses a static permittivity of 9.8 to 10.4 by axis. Each of two sites of C had its own search through the charges. The numbers here are for the site C2, on which the defect costs least in r²SCAN, to within 0.05 eV, at a charge of 0.", "VASP then relaxed the perfect cell and five of the defect's structures in HSE06, on the same lattice. The perfect cell's atoms hardly moved. The valence-band top is the perfect cell's highest level, moved by r²SCAN's step from its k-point to the true top, and the gap of 3.1 eV is HSE06's by our DFT code.", "With r²SCAN, VASP also relaxed the states that are stable or nearly so in a larger supercell, of 184 atoms whose images lie 13.0 Å apart, and corrected them likewise. That changed their energies by −0.09 eV at +3, −0.11 eV at +2, −0.08 eV at +1, 0.00 eV at 0 and −0.07 eV at −1. HSE06 wasn't run in that cell, and its energies at those charges are given the same changes.", "As the Fermi level rises through the gap, the defect's charge goes from +3 to +2, then +1, then 0, then −1. (+3/+2) lies 0.44 eV above the valence-band top and 2.70 eV below the conduction-band bottom. (+2/+1) lies 1.02 eV above the valence-band top and 2.12 eV below the conduction-band bottom. (+1/0) lies 1.65 eV above the valence-band top and 1.49 eV below the conduction-band bottom. (0/−1) lies 2.07 eV above the valence-band top and 1.07 eV below the conduction-band bottom.", "Counting from the valence-band top, the study from r²SCAN's energies, in the same gap, has (+3/+2) at 0.57 eV; (+2/+1) at 1.16 eV; (+1/0) at 1.79 eV; (0/−1) at 2.23 eV.", "At a charge of −1, it has 4 Si at 2.26 Å, where C had 4 Si at 1.89 Å. At a charge of 0, with one unpaired electron and 51% of the atoms' spin on one In and one Si, it has 4 Si at 2.27 to 2.31 Å, where C had 4 Si at 1.89 Å. At a charge of +1, with two unpaired electrons and 36% of the atoms' spin on one In, it has 4 Si at 2.29 to 2.35 Å, where C had 4 Si at 1.89 Å. At a charge of +2, with three unpaired electrons and 37% of the atoms' spin on one In, it has 4 Si at 2.36 Å, where C had 4 Si at 1.89 Å. At a charge of +3, with two unpaired electrons and 36% of the atoms' spin on one In, it has 4 Si at 2.37 to 2.47 Å, where C had 4 Si at 1.89 Å.", "The defect's own relaxation in HSE06 gained 0.01 eV at +3, 0.00 eV at +2, 0.01 eV at +1, 0.00 eV at 0 and 0.00 eV at −1.", "At a charge of −1 the defect can capture a hole from the valence-band top, which frees 2.07 eV. The atoms then move, by 0.9 amu^½ Å in mass-weighted distance, and give 0.34 eV to phonons, so the emission peaks at 1.74 eV. Of that relaxation, 0.10 eV is the correction for the cell's size, mostly for the ions' polarisation beyond it. The motion and its forces are only those within the cell. By the forces that set off that motion, the phonons' mean energy is 82 meV, and so the Huang–Rhys factor is 4.1. That makes the band 0.39 eV wide at half its height in the cold, and 0.41 eV at 300 K. The two states' parabolas cross 2.2 eV up, which is the classical barrier to capture without light. Any error in HSE06's gap passes into these energies. Stiff modes rule the phonons' mean energy, so the Huang–Rhys factor is a lower bound. In our one test, HSE06 put the emission of C in GaN 0.6 eV too low.", "The levels on the other site are only for information, and are from r²SCAN's energies in the first supercell, counted from HSE06's valence-band top. On C1 it costs 0.05 eV more in mid-gap, and has (+3/+2) at 0.97 eV; (+2/+1) at 1.34 eV; (+1/0) at 1.79 eV; (0/−1) at 2.29 eV.", "In r²SCAN another spin lay about as low at a charge of +3, +2 and +1. The hybrid wasn't run with that spin, so such a charge may be more stable than it seems here.", "HSE06 often makes so wide a gap too narrow, by a few tenths of an eV or, in the widest, by over 2 eV, so levels may lie further from one edge or both than is given, and one just inside the true gap may be missed.", "The functionals r²SCAN and HSE06 agree that this defect can turn positive (a donor level) or negative (an acceptor level), and that it is stable at a charge of +3, +2, +1, 0 and −1. A level counts here however deep it is, and needn't dope the crystal. Further charges may be stable in each. Of the levels that can be compared, (+2/+1) differs most: r²SCAN and HSE06 put it 37% and 32% of the way up their gaps, and differ by 5% of the gap. These results aren't independent: the hybrid starts from r²SCAN's structures and spins and tries no other charge, and r²SCAN takes HSE06's band edges. The defect wasn't calculated in DD-RSH-CAM.", "Across a series of dopants on C's site in this crystal, r²SCAN, HSE06 and DD-RSH-CAM mostly agree on the trend of the levels that all three give as values. Among 26 dopants, 612 pairs of those levels have the same charges and lie at least 5% of the gap apart in some functional, and all three put 551 of these pairs in the same order. That leaves out any level that one of them doesn't settle, on which they may agree less. On whether a dopant can turn positive, negative, both or neither anywhere in the gap, they agree for 20 of the 24 whose stable charges all three give."]}, "run_times": {"this_property": ["Our DFT code, r²SCAN single point (8 atoms, 192 k-points): 10 s on 4 vCPUs (Intel Xeon).", "Our DFT code, HSE06 single point with band energies (8 atoms, 192 k-points, bands at 2 k-points): 10 s on 16 vCPUs (Intel Xeon).", "Our DFT code, r²SCAN single point with band energies (8 atoms, 300 k-points, bands at 4 k-points): 7 s on 4 vCPUs (Intel Xeon).", "Our DFT code, r²SCAN DFPT Γ-point phonons, permittivity and Born charges with their ground state (8 atoms, 192 k-points, further k-points of its own for the field's response): 13 s on 16 vCPUs (Intel Xeon).", "pydefect, finite-size charge corrections, 63 runs: 2 to 4 s each on 4 vCPUs (AMD EPYC), summing to 2.7 min.", "Its runs, timed or not, include those on the perfect crystal, and the semilocal search for the defect's structures."]}}